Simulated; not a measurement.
{"formula": "AmTiSiO5", "space_group": "Cc", "property": "altermagnetism and spin splitting", "method": {"name": "r²SCAN+U (U = 1.4 eV on Ti)", "program": "dft", "known_error": "Its classing of a given order agreed with a second analysis for all 137 antiferromagnets in our tests, and r²SCAN overstated the largest splitting by 40% in the one metal that we set against photoemission (Yang et al., arXiv:2405.12575)."}, "notes": ["These values belong to the calculated collinear order, which may well not be the real one, and another order would have others.", "An element's sites are numbered as they come in the structure.", "The remaining notes are on the crystal's structure and ground state.", "Nearly all the compounds of Am from which the hull is built are copies of like elements' compounds, so a missing competing phase is likelier than usual.", "A partly filled 5f shell has several states in r²SCAN, and a calculation can end in one that is up to 0.1 eV per atom above the lowest, with another gap and another ranking of the magnetic orders. An order of the 5f electrons can distort a crystal far more here than it really does: in our tests it strained a cubic one by 3.5%. In our tests against measurement, r²SCAN bound trivalent americium too weakly, by about 0.8 eV for each Am atom, and tetravalent by 0.4. So it can make americium divalent where it really isn't.", "The moments on americium are the spins alone, without the orbital moment. In trivalent americium, the usual kind, the orbital moment cancels the spin, so americium may really have no moment.", "r²SCAN puts the filled 5f levels of americium too high and the empty ones too low, so the real gap may be much wider than r²SCAN's, as it was by 1.5 to 2 eV in our tests of three dioxides.", "r²SCAN+U can choose the wrong magnetic order, or give one to a crystal that really has none."], "caution": "The crystal's structure or ground state is in some doubt; see the notes after the results.", "structure": {"cell": {"a": 6.664, "b": 9.005, "c": 7.039, "beta": 112.85}, "sites": [["Am", "4a", 0, 0.1643, 0], ["Ti", "4a", 0.0087, 0.4963, 0.2729], ["Si", "4a", 0.0063, 0.1819, 0.5217], ["O", "4a", 0.0084, 0.4233, 0.0219], ["O", "4a", 0.1086, 0.2826, 0.3888], ["O", "4a", 0.1819, 0.0719, 0.6897], ["O", "4a", 0.3277, 0.4311, 0.8605], ["O", "4a", 0.4002, 0.2122, 0.1479]], "relaxed_in": "r²SCAN+U (U = 1.4 eV on Ti)", "starting_structure": "a guess, made by putting other elements into another crystal's structure, with its cell estimated from like compounds, by learned potentials and a fit to DFT's volumes"}, "values": {"is_altermagnet": true, "largest_spin_moment_within_a_sphere_μB": 5.66, "wave_type": "d", "mean_splitting_in_the_top_1_eV_of_filled_states_eV": 0.017, "mean_splitting_in_the_bottom_1_eV_of_empty_states_eV": 0.025, "largest_splitting_in_those_filled_states_eV": 0.155, "is_clearly_below_other_sorts_of_order": false, "best_other_order_less_best_altermagnet_meV_per_magnetic_atom": null}, "ground_state": {"method": "r²SCAN+U", "program": "dft", "energy_above_hull_meV_per_atom": 0, "magnetic_order": "antiferromagnetic", "kind_of_order_is_decided_in_this_method": false}, "notes_on_the_results": {"notes": ["In the calculated order, spins are parallel out to 3.46 Å, and opposed in all of the Ti–Ti pairs at 3.52 Å and in all of the Am–Ti pairs at 3.52 Å. The real crystal's pattern can be another.", "It is an altermagnet, of d-wave type. No translation or inversion takes one spin's atoms to the other's, but a glide reflection does. So the two spins' bands are split, with a sign that changes across two surfaces through Γ. Of the orders that were searched, the best that isn't an altermagnet came out no higher than it. That compares the best order of each sort on the structure and k-points of the search's rougher runs, and so leaves out what each gains by relaxing. An order that alternates from cell to cell is no altermagnet. For each of the 5 distinct ways to double the cell, the one that is most like this order was also run, with no atom moved from this order's own relaxed structure. The lowest of those, which alternates across the (−1 1 1) planes, lies 2.1 meV per Am or Ti atom higher.", "The splittings leave out spin–orbit coupling, and are between each band and the same band of the other spin at its k-point. A mean splitting is over a mesh of 1,009 k-points that is skewed to keep off the planes where symmetry allows no splitting. The largest splitting found in the top 1 eV of the filled states is 0.15 eV, between −0.15 and 0.00 eV from the valence top, at the zone-boundary point k = (0.5, 0.5, 0). Bands are paired in order of energy, which understates a splitting where they cross. Here k is in the reciprocal axes of the conventional cell.", "Its class and wave type belong to the distorted crystal, and can be others in space group C2/c, with which the relaxation began.", "The remaining notes are on the crystal's structure and ground state.", "The crystal's relaxation began in space group C2/c with 16 atoms in the primitive cell, and didn't keep that symmetry.", "The magnetic order is undecided, since the lowest states are too close to rank with confidence.", "The gap depends on the order: in r²SCAN+U and on the same k-points, another state, with a net moment of 7.0 μB per formula unit, has a gap that is 0.16 eV narrower."]}, "run_times": {"this_property": ["r²SCAN+U single point with band energies (16 atoms, 504 k-points, bands at 504 k-points, spin-polarised): 10 min on 16 vCPUs (Intel Xeon).", "r²SCAN+U single point, 6 runs (spin-polarised): from 65 s to 4.9 min (both of those: 32 atoms, 64 k-points) on 16 vCPUs, summing to 12 min.", "Together these used 5.8 vCPU-hours."]}}